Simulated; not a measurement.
{"formula": "Mg3Rh5B2", "space_group": "P4/mbm", "property": "Bader charges", "method": {"name": "r²SCAN, with Bader's analysis of the density", "program": "our DFT code", "known_error": "In our tests on over 100 crystals, our DFT code's and VASP's mean charges of an element differed by 0.01 e in the median, and by about 0.3 e at most, in perchlorates, where our DFT code's match a calculation with all the electrons."}, "notes": ["Sites are numbered by element in the order of the structure's list, and are given only where an element's atoms differ by 0.05 e or more.", "A Bader charge is not an oxidation state: in a salt it's usually smaller, and in an alloy it also counts how the atoms share the space.", "Our own script averages the atoms' charges, and gives any maximum of the density on a bond between two like atoms of a non-metal or metalloid to those atoms.", "Electrons between the atoms, as in an electride, count as an atom's unless the density has a maximum there."], "structure": {"cell": {"a": 9.424, "c": 2.929}, "sites": [["Mg", "2a", 0, 0, 0], ["Mg", "4g", 0.1769, 0.6769, 0], ["Rh", "2c", 0, 0.5, 0.5], ["Rh", "8j", 0.0712, 0.2202, 0.5], ["B", "4g", 0.3744, 0.8744, 0]], "relaxed_in": "r²SCAN", "starting_structure": "a calculated one from the Materials Project"}, "values": {"mean_charges_e": {"Mg": 1.61, "Rh": -0.98, "B": 0.03}, "charges_of_unlike_sites_e": {"Mg1": 1.56, "Mg2": 1.63, "Rh1": -0.65, "Rh2": -1.06}, "mean_basin_volumes_Å3": {"Mg": 5.3, "Rh": 20.0, "B": 7.2}}, "ground_state": {"method": "r²SCAN", "program": "our DFT code", "energy_above_hull_meV_per_atom": 0, "magnetic_order": "none"}, "run_times": {"this_property": ["Our DFT code, r²SCAN single point with Bader charges (20 atoms, 352 k-points): 21 s on 16 vCPUs (AMD EPYC)."]}}